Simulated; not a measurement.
{"formula": "Zr2IrAl3", "space_group": "P6_3/mmc", "property": "magnetic ground state among collinear orders", "method": {"name": "r²SCAN", "program": "dft", "known_error": "On metals with no moment on V to Ni or in an f shell in our tests, it told rightly whether a magnet has a net moment or is an antiferromagnet in 4 of 7, gave moments to 7 of 18 that have no magnetic order, and made weak magnets' moments several times too large. Its competing phases and elements may have used any of our builds. Put on one zero, their energies agreed within 0.13 meV per atom in nine of ten, but about one magnetic run in fifty ended in another state."}, "notes": ["The moments are spins alone, and a site's is that within a sphere whose radius is about 0.4 of its atom's shortest bond.", "The values with spin–orbit coupling rest on a further run, with no atom moved and the spins started along c. All the others leave it out.", "The polarisation is averaged over about 0.1 eV.", "r²SCAN can give a metal moments that are too large, or that the real one lacks, and can choose the wrong order."], "caution": "Some of these results are doubtful; see the notes after them.", "structure": {"cell": {"a": 5.298, "c": 8.409}, "sites": [["Zr", "4f", "1/3", "2/3", 0.0621], ["Ir", "2a", 0, 0, 0], ["Al", "6h", 0.833, 0.666, 0.25]], "relaxed_in": "r²SCAN", "starting_structure": "a calculated one, made by putting other elements into a structure from the Materials Project or the Crystallography Open Database and relaxing it with the learned potential PET-OMat"}, "values": {"magnetic_order": "ferromagnetic", "kind_of_order_is_decided_in_this_method": true, "net_moment_μB_per_formula_unit": 1.42, "magnetisation_T": 0.16, "site_moments_μB": {"Zr": 0.38, "Ir": 0.14}, "spin_polarisation_at_fermi_level_percent": 31, "with_spin_orbit": {"sizes_of_spin_moments_μB": {"Zr": 0.38, "Ir": 0.14}, "net_spin_moment_μB_per_formula_unit": 1.41}, "without_it_on_the_same_k_points": {"sizes_of_spin_moments_μB": {"Zr": 0.39, "Ir": 0.15}, "net_spin_moment_μB_per_formula_unit": 1.46}, "list_of_orders": [{"order": "parallel spins", "energy_meV_per_magnetic_atom": 0}, {"order": "spins opposed in none of the Zr–Zr pairs at 3.16 Å, 1/3 at 3.23 Å and all at 6.21 Å", "energy_meV_per_magnetic_atom": 22}, {"order": "spins opposed in all of the Zr–Zr pairs at 3.16 Å, 1/3 at 3.23 Å and all at 6.21 Å (0.2 μB on Zr)", "energy_meV_per_magnetic_atom": 25}, {"order": "spins opposed in none of the Zr–Zr pairs at 3.16 Å, 1/3 at 3.23 Å and 2/3 at 6.21 Å (0.2 μB on Zr)", "energy_meV_per_magnetic_atom": 26}]}, "ground_state": {"method": "r²SCAN", "program": "dft", "energy_above_hull_meV_per_atom": 11}, "notes_on_the_results": {"notes": ["By their coarse meshes of k-points, the list's energies can be several meV off.", "This is the lowest state found from ten collinear starts. The list's distances and energies, per Zr, are from rougher runs with fewer k-points, on the structure relaxed from parallel spins. With the two compared states relaxed and with the full k-points, the best other state lies 16.4 meV per Zr higher. The list leaves out the state without moments, which lies at +31."]}}